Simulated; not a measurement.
{"formula": "Sc2Mo3O12", "space_group": "Pbcn", "property": "point defect", "of": {"defect": "interstitial H"}, "method": {"name": "r²SCAN supercell at one k-point, searched from several starting structures in PBEsol, corrected for its size, and set against HSE06's band edges", "program": "VASP 6.6.1, with our DFT code for the band edges and the permittivity, and pydefect 0.10.1 for the correction", "known_error": "This sort of defect wasn't checked systematically, but donors' levels deeper than 0.1 eV were 0.4 eV from measured ones on average, and anion vacancies' 0.6 eV; formation energies were 0.5 eV off for Schottky and Frenkel pairs, nearly all in halides, and a like calculation of neutral oxygen vacancies was 0.8 eV off."}, "notes": ["Charges from +1 to −1 were calculated, in a supercell of 68 atoms whose images lie 9.6 Å apart. There, at one mean-value k-point, away from Γ, VASP relaxed eleven defect structures with PBEsol, and then, with r²SCAN, the best at each charge that the defect held. A relaxation stops, often at its first step in the second functional, once it is predicted to gain under 4 meV more in the first or 8 meV in the second, and that gain is counted. One that runs out of steps may have up to 50 meV left. The size correction (after Kumagai and Oba) uses a static permittivity of 8.4 to 9.1 by axis.", "The remaining notes are on the crystal's structure and ground state.", "In a wide-gap oxide of Ti, V, Nb, Ta, Mo or W, the gap in r²SCAN is typically 0 to 15% below the measured edge of absorption, by our tests."], "values": {"host_band_gap_eV": 5.14, "stable_charges": [1, 0, -1], "transition_levels": [{"charges": "+1/0", "above_valence_band_eV": 4.16, "below_conduction_band_eV": 0.99}, {"charges": "0/-1", "above_valence_band_eV": 4.84, "below_conduction_band_eV": 0.3}], "formation_energy_with_fermi_level_at_valence_band_top_eV": {"+1": -2.5, "0": 1.66, "-1": 6.5}, "formation_energy_with_fermi_level_in_mid_gap_eV": 0.07, "growth_for_these_energies": {"favours_the_defect": "most", "chemical_potentials_from_elements_at_0_K_eV": {"H": -0.71}, "in_equilibrium_with": ["H₂ gas at 1000 K and 1 bar"]}, "unpaired_electrons": {"+1": 0, "0": 1, "-1": 0}, "capture_of_a_carrier": {"charge_before": 0, "captures": "hole", "zero_phonon_line_eV": 4.16, "relaxation_energy_eV": 1.19, "mean_phonon_energy_meV": 91, "huang_rhys_factor": 13.1, "classical_barrier_to_nonradiative_capture_eV": 1.84, "emission_peak_if_radiative_eV": 2.96, "emission_width_at_300_K_eV": 0.8}}, "structure": {"cell": {"a": 13.296, "b": 9.591, "c": 9.686}, "sites": [["Sc", "8d", 0.119, 0.2492, 0.0349], ["Mo", "4c", 0, 0.9753, 0.25], ["Mo", "8d", 0.1447, 0.3968, 0.3804], ["O", "8d", 0.0275, 0.3231, 0.4225], ["O", "8d", 0.0592, 0.13, 0.8749], ["O", "8d", 0.0909, 0.0824, 0.1706], ["O", "8d", 0.1402, 0.4216, 0.9074], ["O", "8d", 0.1709, 0.3638, 0.2049], ["O", "8d", 0.2386, 0.3226, 0.4859]], "relaxed_in": "r²SCAN", "starting_structure": "a calculated one from the Materials Project"}, "ground_state": {"method": "r²SCAN", "program": "our DFT code", "energy_above_hull_meV_per_atom": 0, "magnetic_order": "none"}, "notes_on_the_results": {"notes": ["Aligned by the mean electrostatic potential, HSE06's valence-band top lies 0.69 eV below r²SCAN's, and its conduction-band bottom 0.40 eV above r²SCAN's, whose gap is 4.06 eV with the supercell's settings. Unless it is said below, a deep level stays put while those edges move, so its depth changes by that edge's shift.", "At a charge of +1, it has 1 O at 0.96 Å. At a charge of 0, with one unpaired electron and 78% of the atoms' spin on one Mo, it has 1 O at 0.97 Å. At a charge of −1, it has 1 Mo at 1.71 Å, and one O atom has moved 0.9 Å away from it.", "At a charge of 0 the defect can capture a hole from the valence-band top, which frees 4.16 eV. The atoms then move, by 2.6 amu^½ Å in mass-weighted distance, and give 1.19 eV to phonons, so the emission peaks at 2.96 eV. Of that relaxation, 0.33 eV is the correction for the cell's size, mostly for the ions' polarisation beyond it. The motion and its forces are only those within the cell. By the forces that set off that motion, the phonons' mean energy is 91 meV, and so the Huang–Rhys factor is 13. That makes the band 0.78 eV wide at half its height in the cold, and 0.80 eV at 300 K. The two states' parabolas cross 1.8 eV up, which is the classical barrier to capture without light. Any error in HSE06's gap passes into these energies. Stiff modes rule the phonons' mean energy, so the Huang–Rhys factor is a lower bound. The hole is taken from its band's edge, though by this method it first traps itself in this crystal, by 0.63 eV, which would lower the zero-phonon line by as much. In our tests in GaN, this method's emission peaks were 0.15 to 0.9 eV too low.", "H₂ is taken as no richer than at 1000 K and 1 bar, and all else is at 0 K. Steam and hydrogen's other gaseous compounds are counted only as solids at 0 K, so in a crystal that hydrogen reduces easily the true formation energy is higher. With the Fermi level less than 2.50 eV above the valence-band top its energy is below zero, so it would form until it had pushed the Fermi level back.", "The level (0/−1) lies inside r²SCAN's own conduction band, and would leave the gap if it moved with that edge to HSE06's. By this method, the last electron at a charge of −1 is bound hardly more deeply, if at all, than one that traps itself in the perfect crystal, which gains 0.59 eV with its self-interaction avoided. So it may belong or pass to the host, and that charge may not be stable. Only its likeliest places were calculated, so a lower one may have been missed. Only the nearest neighbours are listed, so longer bonds may be left out. In such a compound of Mo, HSE06's gap may be too wide as well as too narrow, and the levels' depths err with it. The edges' error also passes into the formation energies of charged states, and of those with a shallow or localised carrier."]}, "run_times": {"this_property": ["Our DFT code, r²SCAN single point (68 atoms, 8 k-points): 30 s on 4 vCPUs (Intel Xeon 6975P-C).", "Our DFT code, HSE06 single point with band energies (68 atoms, 4 k-points, bands at 4 k-points): 8.2 min on 32 vCPUs (AMD EPYC).", "Our DFT code, r²SCAN single point with band energies (68 atoms, 3×3×3 k-mesh, bands at 4 k-points): 43 s on 4 vCPUs (AMD EPYC 9R45).", "Our DFT code, r²SCAN DFPT Γ-point phonons, permittivity and Born charges with their ground state (68 atoms, 8 k-points, further k-points of its own for the field's response): 12 s on one H100 GPU.", "pydefect, finite-size charge corrections, 13 runs: 2 to 3 s each on 4 vCPUs (AMD EPYC), summing to 34 s.", "Its runs, timed or not, include those on the perfect crystal, and any on an element, but not those behind its hull of competing phases."]}}